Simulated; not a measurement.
{"property": "XPS core-level shifts at a defect", "host": "α-Al₂O₃", "formula": "Al2O3", "space_group": "R-3c", "defect": "an interstitial H", "symbol": "H_i(+1)", "charge": 1, "series": ["Core-level shifts of the host's atoms around an interstitial guest in α-Al₂O₃"], "method": "Every value is calculated by DFT, and not measured, in the plane-wave PAW program VASP 6.6.1. The cell has 190 sites, on a lattice from r²SCAN in our DFT code, with one mean-value k-point, a cutoff of 410 eV and the PAW files Al_GW, H and O. The start is the lowest state of this charge in an earlier search of many sites, shapes and spins, in r²SCAN and HSE06. Its relaxation is in the meta-GGA r²SCAN, as a closed shell. That state's bonds, charges and core levels are used to choose at most three atoms, within 5.5 Å of the defect. On that structure, r²SCAN, the screened hybrid HSE06 and the GGA PBEsol give each one's binding energy as the difference of two total energies (ΔSCF), without and with a whole core hole. Its electron leaves the cell, the valence electrons relax, and the atoms and the other core electrons are held. The hole has no spin, and there is no spin–orbit coupling. Such an energy holds a constant of the PAW file, so only its shift is given, from a reference in the same supercell. Our own code aligns each cell with the perfect one by its far atoms' core levels, and takes out the potential of a charged defect's images, as Kumagai and Oba's point charges (Phys. Rev. B 89, 195205) in the crystal's calculated static permittivity. Bader charges are from critic2, with the smooth valence density summed in the whole density's basins, so they can differ from all-electron ones. The warm-ups start from neutral atoms' density, which in a charged cell draws a harmless warning from VASP's mixer (BRMIX).", "definitions": "A positive shift is to a higher binding energy. It's that between two peaks of one sample, with one Fermi level, in the limit of few defects. A defect that moves the Fermi level also moves all the peaks together, which isn't counted. A charged defect's own potential is counted, with no screening by free carriers or by a nearby defect of the other sign. The initial-state part is from the Kohn–Sham core level in the ground state, and the screening part is the rest, which is negative where the electrons screen the hole better than at the reference. The final state is the one that an SCF with a closed shell reached, and there are no satellites, widths or intensities. Few atoms lie beside a dilute defect, so a shift doesn't show that its peak could be seen. A small v is a vacancy.", "lab_check": "This method missed its lab check, whose mark was a mean miss of 25%. On 36 shifts of a host's atom with one or two known bonds changed, r²SCAN's mean miss was 0.63 eV, or 56% of the measured shifts' mean size (59% in HSE06 and 52% in PBEsol). Of the 34 that were measured at 0.3 eV or more, it gave 33 the right sign and 1 almost no shift, but it gave the smaller shift of Si–H in silicon the wrong sign. All are lines of O, C, Si, Ge or As, so no metal's line was checked, and none was measured at a lone defect in a bulk crystal. They are of the same bond at a surface, at an interface or in a film, where its strain, screening and charge differ. Our shift was too large in 13 of the 14 where our defect was charged (mostly O–H), and too small in 15 of the 22 where it was neutral. On 6 shifts between two forms of a guest, mostly in heavily doped or implanted samples, r²SCAN's mean miss was 2.55 eV (89%), with every sign right. Most of that miss is from two shifts in SiO₂ between forms of opposite charge, which it made about 2.5 times too large.", "known_error": "In our tests in r²SCAN, a cell about twice as large moved 35 shifts at 16 charged defects by a mean 0.02 eV (1.5% of their mean size) and at most 0.08, and 12 shifts at 6 neutral ones by a mean 0.04 eV (6%) and at most 0.15, at a deep defect in silicon. A cutoff of 600 eV with harder PAW files for the light elements moved 20 shifts by a mean 0.01 eV (0.7%). Like atoms' core levels in the perfect cells differ by up to 0.04 eV, and mostly by under 0.01, so a shift of under 0.1 eV means little. Searching 61 defects again, with three times the random moves, found a lower state at 7 of their 183 stable charges (4%).", "notes": ["H has no core level.", "In our tests on a few gas molecules, the frozen core of this PAW file for Al put two Al 2p shifts a mean 0.15 eV (12%) off all-electron ΔSCF's in PySCF.", "In the lab check, r²SCAN gave this defect's O with 1 H at 1.00 Å and 4 Al at 1.93 to 2.19 Å a 1s shift of +2.53 eV from the host's mean line. That is 58% off the +1.60 eV that was measured for the same bonds at a surface, at an interface or in a film (the median of Gojare 2025, PMC12091847; Deng 2008)."], "lines": [{"line": "O 1s", "atom": "O2", "which": "an O that is bonded to H, and is on or near a site of its own, 1.0 Å from the nearest part of the defect", "neighbours_in_r²SCAN": "1 H at 1.00 Å and 4 Al at 1.93 to 2.19 Å", "Bader_charge_in_r²SCAN_e": -1.58, "against": "the line of O in the perfect crystal", "shift_eV": {"r²SCAN": 2.54, "HSE06": 2.54, "PBEsol": 2.37}, "agreement_between_methods": "The three methods agree on the sign. They span 0.17 eV, or 7% of their mean size.", "parts_in_r²SCAN_eV": {"initial_state": 2.4, "screening": 0.14}, "alignment_and_images_included_in_r²SCAN_eV": 0.36, "reference_sites_in_r²SCAN": [{"neighbours": "4 Al at 1.86 to 1.97 Å", "Bader_charge_e": -1.67}]}, {"line": "Al 2p", "atom": "Al4", "which": "of the Al at and around the defect, the one with the largest initial-state shift, which is on or near a site of its own, 2.0 Å from the nearest part of the defect", "neighbours_in_r²SCAN": "6 O at 1.77 to 2.18 Å", "Bader_charge_in_r²SCAN_e": 2.5, "against": "the line of Al in the perfect crystal", "shift_eV": {"r²SCAN": 0.71, "HSE06": 0.71, "PBEsol": 0.69}, "agreement_between_methods": "The three methods agree on the sign. They span 0.02 eV, or 3% of their mean size.", "parts_in_r²SCAN_eV": {"initial_state": 0.71, "screening": 0.0}, "alignment_and_images_included_in_r²SCAN_eV": 0.35, "reference_sites_in_r²SCAN": [{"neighbours": "6 O at 1.86 to 1.97 Å", "Bader_charge_e": 2.51}]}], "structure_in_r²SCAN": {"shape": "One H lies between the sites, with 1 O at 1.00 Å.", "largest_force_eV_per_Å": 0.02, "triplet_above_the_closed_shell_at_this_structure_and_k_point_eV": 7.49, "nearest_and_most_shifted_atoms": {"columns": "atom, x, y and z (Å from the defect's middle), Bader charge (e), and initial-state shift (eV; Al 2p and O 1s) from its own site in the perfect crystal, or for one of the defect's own atoms from its reference", "rows": ["H1 0.000 0.000 0.000 +0.66 –", "O2 -0.592 0.262 -0.762 -1.58 +2.40", "O3 0.159 -1.131 1.278 -1.66 +0.79", "Al4 -1.568 -1.166 0.560 +2.50 +0.71", "Al5 1.035 0.322 -1.802 +2.51 +0.50", "O6 0.004 1.671 1.342 -1.67 +0.48", "O7 1.834 -1.065 -0.848 -1.67 +0.43", "Al8 -1.489 1.754 0.065 +2.51 +0.56", "Al9 0.938 0.308 2.222 +2.51 +0.40", "O10 -0.740 -2.320 -0.831 -1.67 +0.60", "O11 1.671 1.775 -0.849 -1.67 +0.36", "O12 -2.184 0.396 1.327 -1.67 +0.51", "Al13 0.927 -2.461 -0.004 +2.51 +0.45", "Al14 -1.457 -1.151 -2.196 +2.51 +0.66", "O15 2.568 0.403 1.333 -1.67 +0.33", "O16 0.200 -0.965 -2.996 -1.67 +0.50", "O17 -2.883 -1.081 -0.816 -1.67 +0.63", "O18 -2.408 -2.507 1.358 -1.67 +0.52"]}, "primitive_cell_Å": ["-4.7596 0.0000 0.0000", "2.3798 -4.1219 0.0000", "-2.3798 1.3740 4.3321"], "supercell_matrix": [[-2, -3, -1], [0, 2, -1], [3, 0, -1]], "nearest_image_Å": 12.7}, "run_times": ["r²SCAN relaxation in VASP, with core levels, a triplet's single point and Bader charges (191 atoms): 588 s on 16 vCPUs (AMD EPYC).", "r²SCAN relaxation of the perfect cell in VASP, with core levels and Bader charges (190 atoms): 284 s on 16 vCPUs (AMD EPYC).", "r²SCAN single point in VASP, and its Bader charges in critic2, 2 runs (190 to 191 atoms): 224 to 226 s each on 16 vCPUs (AMD EPYC).", "r²SCAN single points without a core hole and with each, in VASP, from a semilocal warm-up, 3 runs (190 to 191 atoms): 305 to 545 s each on 16 vCPUs (AMD EPYC).", "HSE06 single point without a core hole, in VASP, from a semilocal warm-up, 2 runs (190 to 191 atoms): 861 to 979 s each on 16 vCPUs (AMD EPYC).", "HSE06 single point with a core hole, in VASP, from a semilocal warm-up, 4 runs (190 to 191 atoms): 818 to 1,133 s each on 16 vCPUs (AMD EPYC, Intel Xeon).", "PBEsol single points without a core hole and with each, in VASP, from a semilocal warm-up, 3 runs (190 to 191 atoms): 177 to 247 s each on 16 vCPUs (AMD EPYC).", "PBEsol single point without a core hole, in VASP, from a semilocal warm-up (190 atoms): 63 s on 16 vCPUs (Intel Xeon)."]}